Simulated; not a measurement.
{"formula": "Cs2Mn3ScF12", "space_group": "R-3m", "property": "magnetic ordering temperature, exchange couplings and magnons", "method": {"name": "r²SCAN linear response, with a classical Monte Carlo", "program": "The DFT code and UppASD 6.0.2", "known_error": "For each of ten metals of 3d elements in our tests, it gave too high an ordering temperature, by a factor of up to two, and for SrFeO₃ by four."}, "notes": ["These values belong to the calculated collinear order, which may well not be the real one, and another order would have others.", "The spins are turned slightly, with all the electrons free to relax, and the energy is mapped on E = −Σ J e·e over pairs of unit vectors, so a positive J favours parallel spins.", "The response is on a k-mesh of 108 points, with 192 empty bands and a smearing of 0.05 eV.", "The response leaves out the U with which the crystal was relaxed.", "The model leaves out anisotropy, which can hold a collinear order against a small gain.", "The Curie–Weiss temperature is much rougher than an ordering temperature, and can have the wrong sign where couplings compete.", "A coupling's neighbours are the number of such pairs that an atom of its first site has, on average.", "The remaining notes are on the crystal's structure and ground state.", "r²SCAN+U can choose the wrong magnetic order, or give one to a crystal that really has none."], "caution": "Some of these results are doubtful; see the notes after them.", "values": {"curie_temperature_K": null, "mean_field_temperature_K": 258, "curie_weiss_temperature_K": 256, "model_keeps_the_order": false, "magnon_bandwidth_meV": null, "mean_spins_with_what_they_induce_μB": {"Mn": 4.65}, "chief_couplings": [{"pair": "Mn–Mn", "distance_Å": 3.74, "neighbours": 4, "J_meV": 16.9}, {"pair": "Mn–Mn", "distance_Å": 6.48, "neighbours": 4, "J_meV": 0.42}, {"pair": "Mn–Mn", "distance_Å": 7.48, "neighbours": 4, "J_meV": -0.7}, {"pair": "Mn–Mn", "distance_Å": 7.48, "neighbours": 2, "J_meV": 0.1}, {"pair": "Mn–Mn", "distance_Å": 7.68, "neighbours": 2, "J_meV": -0.1}, {"pair": "Mn–Mn", "distance_Å": 7.68, "neighbours": 4, "J_meV": 0.0}]}, "structure": {"cell": {"a": 7.477, "c": 19.048}, "sites": [["Cs", "6c", 0, 0, 0.38], ["Mn", "9d", 0.5, 0, 0.5], ["Sc", "3a", 0, 0, 0], ["F", "18h", 0.1282, 0.8718, 0.1871], ["F", "18h", 0.1297, 0.8703, 0.9416]], "relaxed_in": "r²SCAN+U (U = 1.7 eV on Mn)", "starting_structure": "a calculated one from the Alexandria database"}, "ground_state": {"method": "r²SCAN+U", "program": "dft", "energy_above_hull_meV_per_atom": 0, "magnetic_order": "ferromagnetic", "kind_of_order_is_decided_in_this_method": false}, "notes_on_the_results": {"notes": ["An oxide or a halide without a gap is often a false metal, whose couplings can be far from the real crystal's.", "In this calculation it is a metal.", "All of one atom's couplings add up to: Mn +66.2 meV. The model fades them out between 7 and 14 Å, and each sum is of the faded ones, though the chief couplings are given whole.", "Cooled in UppASD, the model ends in another collinear order, 0.28 meV per spin below this order. That gain is 0.8% of the cooled state's energy. In that state the Mn–Mn pairs at 6.71 Å that are parallel in this order have a mean cosine of −1.00, and the Mn–Mn pairs at 7.68 Å that are parallel in this order have a mean cosine of −1.00.", "In a classical Monte Carlo (UppASD) the cooled state orders at 109 K, against 258 K in mean field. Since that state isn't the collinear order that was calculated, only the mean-field figure, which is nearly the same for both, is given as a value. In one direction its order has next to no stiffness, since its layers or chains are hardly coupled or since couplings cancel, and a lone layer or chain of such spins never quite orders. So the Monte Carlo's figure is only an estimate: the temperature at which the order spreads across the finite sample that was simulated, or across one of its layers. Whether and where the real crystal orders would depend on its anisotropy and on quantum fluctuations, which are left out.", "The remaining notes are on the crystal's structure and ground state.", "The magnetic order is undecided, since the lowest states are too close to rank with confidence.", "The crystal comes out as a metal with its U, which suits insulators: a U favours moments, and an order of charges or orbitals that would open a gap can be missed."]}, "run_times": {"this_property": ["r²SCAN single point (18 atoms, 4×4×4 k-mesh, spin-polarised, light settings): 58 s on 4 vCPUs (Intel Xeon).", "r²SCAN single point with exchange couplings (18 atoms, 108 k-points, spin-polarised): 7.0 min on 16 vCPUs (Intel Xeon).", "UppASD, classical Heisenberg Monte Carlo temperature scan with the model's ground state (3 spins and 183 couplings per cell, supercells of some thousands of spins): 52 s on 16 vCPUs (AMD EPYC).", "Together these used 2.2 vCPU-hours."]}}